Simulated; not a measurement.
{"formula": "Mg9Sn5", "space_group": "R-3", "property": "electric field gradients and quadrupole couplings", "method": {"name": "r²SCAN", "program": "dft", "known_error": "In our tests on 74 crystals, 83 quadrupole couplings of various elements lay typically 10% from the measured ones, and within 25% four times in five, though small ones can be far off."}, "notes": ["The gradients are for atoms at rest. Vzz is the tensor's principal value of largest size. A coupling is the size of eQVzz/h, for the isotope's tabulated quadrupole moment Q (Stone, IAEA, INDC(NDS)-0833, 2021). A site's number counts its element's sites in the structure's order.", "Spin–orbit coupling is left out, which can move the gradients at and beside Sn. In our tests it moved some heavy elements' by next to nothing, and Bi's in Bi₂Se₃ by over half."], "caution": "Some of these results are doubtful; see the notes after them.", "structure": {"cell": {"a": 13.19, "c": 13.382}, "sites": [["Mg", "18f", 0.0729, 0.2385, 0.083], ["Mg", "18f", 0.078, 0.239, 0.4152], ["Mg", "18f", 0.0786, 0.2254, 0.7514], ["Sn", "6c", 0, 0, 0.134], ["Sn", "6c", 0, 0, 0.3646], ["Sn", "18f", 0.0005, 0.3386, 0.2499]], "relaxed_in": "r²SCAN", "starting_structure": "a calculated one from the Materials Project"}, "values": {"sites": {"Mg1": {"Vzz_1e21_V_per_m2": -0.84, "asymmetry": 0.99, "isotope": "25Mg", "quadrupole_coupling_size_MHz": 4.04, "highest_NQR_line_MHz": 1.07}, "Mg2": {"Vzz_1e21_V_per_m2": 0.85, "asymmetry": 0.95, "Vzz_axis": "at 77° to its shortest bond (to Sn)", "isotope": "25Mg", "quadrupole_coupling_size_MHz": 4.09, "highest_NQR_line_MHz": 1.09}, "Mg3": {"Vzz_1e21_V_per_m2": -0.26, "asymmetry": 0.44, "Vzz_axis": "at right angles to c", "isotope": "25Mg", "quadrupole_coupling_size_MHz": 1.26, "highest_NQR_line_MHz": 0.366}, "Sn1": {"Vzz_1e21_V_per_m2": 21.0, "asymmetry": 0.0}, "Sn2": {"Vzz_1e21_V_per_m2": 21.2, "asymmetry": 0.0}, "Sn3": {"Vzz_1e21_V_per_m2": 1.55, "asymmetry": 0.86}}}, "ground_state": {"method": "r²SCAN", "program": "dft", "energy_above_hull_meV_per_atom": 42, "magnetic_order": "none"}, "notes_on_the_results": {"notes": ["Where the asymmetry is near 1, Vzz's sign and axis say little.", "The remaining notes are on the crystal's structure and ground state.", "The crystal's relaxation began in space group R3 with 28 atoms in the primitive cell, and ended within 0.03 Å of the higher symmetry of space group R-3.", "The ground state's bands, in r²SCAN, touch or overlap only slightly, and that functional can close a real gap."]}, "run_times": {"this_property": ["r²SCAN single point with electric field gradients (28 atoms, 81 k-points): 18 s on 16 vCPUs (AMD EPYC)."]}}